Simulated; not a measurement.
{"formula": "LaMg2TaN4", "space_group": "Pmn2_1", "property": "large polarons", "method": {"name": "r²SCAN, by Fröhlich's model and Feynman's solution of it, from the band masses, the Born charges and the vibrations at Γ", "program": "dft", "known_error": "In our tests on six simple semiconductors and halides, the electrons' coupling lay within 20% of the value that follows from measurements in five (listed by Devreese, arXiv:cond-mat/0004497) and was half of it in CuCl (whose measured phonon we took from memory), and holes, edges of d or f bands and compounds of Pb, Bi or Po weren't tested."}, "notes": ["Spin–orbit coupling is left out. Where an edge is made of the levels of Ta, other than s levels, it can change that carrier's mass severalfold, and the other values change with the mass.", "Masses are in electron masses, at the polar phonons' energy from each band edge, and α is the Fröhlich coupling. The model leaves out short-range forces, which can trap a carrier whatever its α.", "Here k is in the reciprocal vectors of the cell that is given.", "The remaining notes are on the crystal's structure and ground state.", "The gap in r²SCAN is typically 20 to 30% too narrow, by our tests."], "caution": "Some of these results are doubtful; see the notes after them.", "structure": {"cell": {"a": 7.399, "b": 5.925, "c": 5.478}, "sites": [["La", "2a", 0, 0.1785, 0], ["Mg", "4b", 0.2493, 0.3316, 0.4849], ["Ta", "2a", 0, 0.8061, 0.4801], ["N", "2a", 0, 0.1348, 0.5342], ["N", "2a", 0, 0.7853, 0.1264], ["N", "4b", 0.2159, 0.6612, 0.6066]], "relaxed_in": "r²SCAN", "starting_structure": "a calculated one from the Alexandria database"}, "values": {"electron_frohlich_coupling": 1.21, "electron_polaron_binding_meV": 80, "electron_polaron_mass_m_e": 0.7, "hole_frohlich_coupling": 2.49, "hole_polaron_binding_meV": 166, "hole_polaron_mass_m_e": 3.5, "mean_longitudinal_polar_phonon_meV": 66}, "ground_state": {"method": "r²SCAN", "program": "dft", "energy_above_hull_meV_per_atom": 15, "magnetic_order": "none"}, "notes_on_the_results": {"notes": ["ε∞ is 5.42 and ε₀ is 12.8, and 1/ε∞ − 1/ε₀, as a mean over directions, is 0.106. The longitudinal polar modes that screen most lie between 21 and 98 meV. One mean stands for them only roughly.", "Electrons, at Γ: the conductivity mass is 0.57, and α uses ⟨√m⟩² = 0.57. Summed over the polar modes, α is 1.21, and with a mean phonon of 65 meV the length √(ħ/2mω) is 10.1 Å. The polaron is bound by 80.2 meV, and its mass is 0.70.", "Holes, at the zone-boundary point k = (0, 0.5, 0): the conductivity mass is 1.7, and α uses ⟨√m⟩² = 2.3. Summed over the polar modes, α is 2.49, and with a mean phonon of 64 meV the length √(ħ/2mω) is 5.0 Å. The polaron is bound by 166 meV, and its mass is 3.5. With the band's anisotropy, the coupling is taken to add to the polaron's mass as α = 3.48 would in a round band. By direction and band, the masses run from about 0.67 to 11 or more, so one mass stands for them only roughly. So heavy a carrier, with so short a length, may really be a small polaron, which this model doesn't describe."]}, "run_times": {"this_property": ["r²SCAN DFPT Γ-point phonons, permittivity and Born charges with their ground state (16 atoms, 36 k-points, further k-points of its own for the field's response): 78 s on 16 vCPUs (Intel Xeon).", "r²SCAN single point with band energies, 2 runs (16 atoms, 36 k-points, bands at 56 k-points): 12 to 15 s each on 16 vCPUs (Intel Xeon).", "Together these used 28 vCPU-minutes."]}}